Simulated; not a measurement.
{"formula": "FePaF6", "space_group": "Immm", "property": "band gap", "method": {"name": "HSE06, without phonons or spin–orbit coupling", "program": "dft", "known_error": "We have no test on such magnets, and in our tests on four magnetic dioxides of actinides HSE06 missed the measured gap by 0.3 eV on average."}, "notes": ["The least direct gap is taken within one spin.", "Excitations within a partly filled d shell can absorb light far below this gap.", "Spin–orbit coupling, which is left out, splits a partly filled f shell, and may change this gap markedly.", "Coordinates of k are in the reciprocal axes of the conventional cell.", "The remaining notes are on the crystal's structure and ground state.", "Few compounds of Pa have been made, so a missing competing phase is likelier than usual.", "A partly filled 5f shell has several states in r²SCAN, and a calculation can end in one that is up to 0.1 eV per atom above the lowest, with another gap and another ranking of the magnetic orders.", "r²SCAN puts the filled 5f levels of protactinium too high and the empty ones too low, so the real gap may be much wider than r²SCAN's, as it was by 1.5 to 2 eV in our tests of three dioxides.", "r²SCAN+U can choose the wrong magnetic order, or give one to a crystal that really has none.", "With a U, an order of the d orbitals can distort a crystal far more than it really does."], "caution": "The crystal's structure or ground state is in some doubt; see the notes after the results.", "structure": {"cell": {"a": 5.952, "b": 6.096, "c": 8.567}, "sites": [["Fe", "2a", 0, 0, 0], ["Pa", "2c", 0.5, 0.5, 0], ["F", "4i", 0, 0, 0.2444], ["F", "8n", 0.2381, 0.2439, 0]], "relaxed_in": "r²SCAN+U (U = 2.5 eV on Fe)", "starting_structure": "a guess, made by putting other elements into a known structure and scaling its cell"}, "values": {"band_gap_eV": 3.59, "gap_type": "indirect", "valence_top_at": "zone-boundary point k = (0.5, 0.5, 0.5)", "conduction_bottom_at": "Γ", "least_direct_gap_eV": 3.62, "least_direct_gap_at": "Γ", "band_gap_with_spin_orbit_eV": null, "sizes_of_the_largest_moments_within_atomic_spheres_μB": {"Fe": 3.5, "Pa": 0.8}}, "ground_state": {"method": "r²SCAN+U", "program": "dft", "energy_above_hull_meV_per_atom": 65, "band_gap_eV": 1.73, "band_gap_with_spin_orbit_eV": 1.48, "magnetic_order": "ferromagnetic"}, "notes_on_the_results": {"notes": ["Both edges belong to the majority spin.", "HSE06 with spin–orbit coupling isn't set up here for magnets. The change that the coupling makes in r²SCAN+U would leave a gap of 3.33 eV, but what it does to this partly filled shell there needn't hold in HSE06.", "The remaining notes are on the crystal's structure and ground state.", "The crystal's relaxation began in space group Fm-3m with 8 atoms in the primitive cell, and didn't keep that symmetry.", "The lowest calculated mixture of competing phases rests on the fitted energy of Fe, with which that metal's compounds are usually off by 0.1 eV for each of its atoms, and seldom by over 0.3. Alloys and other metal-rich compounds of Fe are left out in r²SCAN+U, and one of them might lower the mixture.", "The ground state's moments on protactinium are the spins alone, without the orbital moments that spin–orbit coupling brings. The real moments on protactinium, and their order, may be quite different, or they may vanish."]}, "run_times": {"this_property": ["HSE06 single point with band energies, 2 runs (8 atoms, 48 k-points, bands at 5 k-points, spin-polarised): 1.8 to 1.9 min each on 16 vCPUs (Intel Xeon).", "PBEsol+U single point, 2 runs (8 atoms, 16 k-points, spin-polarised): 6 to 8 s each on 4 vCPUs (Intel Xeon).", "PBEsol+U search for the lowest filling of the orbitals (8 atoms, 16 k-points, spin-polarised, light settings): 23 s on 4 vCPUs (Intel Xeon).", "Together these used 60 vCPU-minutes."]}}